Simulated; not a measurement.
{"formula": "Li2BiS3", "space_group": "P-1", "property": "relaxed structure and formation energy", "method": {"name": "r²SCAN", "program": "dft", "known_error": "On compounds other than oxides and halides in our tests, it missed measured formation enthalpies by 0.06 eV per atom and volumes by 1.6% on average. Its competing phases and elements may have used any of our builds. Put on one zero, their energies agreed within 0.13 meV per atom in nine of ten, but about one magnetic run in fifty ended in another state."}, "notes": ["A learned potential took the relaxation's first steps, and DFT finished it. No distortion of lower symmetry was looked for, except any that an order of spins or orbitals brings, so the crystal may be unstable against one.", "The values with spin–orbit coupling rest on a further run, with no atom moved. All the others leave it out. In our tests on four compounds of Pb, formation energies lay 0.12 eV per atom below measured enthalpies on average without the coupling, and 0.03 below with it.", "The hull is built from a list of measured and predicted phases of these elements, in the same method. Most of those were relaxed by a learned potential and then loosely by DFT, which in a few left the potential's cell as it was.", "Without spin–orbit coupling, which lowers free atoms of Tl, Pb, Bi and Po, the cohesive energy is too high.", "A label such as Li1 counts that element's sites, in the structure's order.", "The formation energy is relative to bcc Li, rhombohedral Bi and orthorhombic S₈.", "Without spin–orbit coupling, the gap in r²SCAN of a compound of Pb, Bi or Po can be far wider than the real one, as it is in PbTe and Bi₂Te₃.", "With spin–orbit coupling a gap in r²SCAN is usually too narrow, so it needn't be nearer the real one than the gap without."], "caution": "Some of these results are doubtful; see the notes after them.", "structure": {"cell": {"a": 5.88, "b": 6.78, "c": 7.365, "alpha": 78.26, "beta": 69.19, "gamma": 73.48}, "sites": [["Li", "2i", 0.1006, 0.115, 0.2956], ["Li", "2i", 0.2353, 0.6963, 0.0369], ["Bi", "2i", 0.3246, 0.2766, 0.5912], ["S", "2i", 0.1165, 0.7427, 0.3785], ["S", "2i", 0.1542, 0.3731, -0.002], ["S", "2i", 0.4467, 0.9002, 0.7521]], "relaxed_in": "r²SCAN", "before_relaxation": {"source": "a calculated one from the Alexandria database", "space_group": "P-1", "cell": {"a": 5.616, "b": 6.948, "c": 7.313, "alpha": 78.86, "beta": 71.23, "gamma": 73.01}, "sites": [["Li", "2i", 0.0436, 0.1145, 0.2914], ["Li", "2i", 0.264, 0.6819, 0.0495], ["Bi", "2i", 0.3317, 0.2719, 0.5953], ["S", "2i", 0.1514, 0.7301, 0.3904], ["S", "2i", 0.1601, 0.3733, 0.0029], ["S", "2i", 0.4181, 0.8928, 0.7517]]}}, "values": {"formation_energy_eV_per_atom": -0.898, "energy_above_hull_meV_per_atom": 46, "cohesive_energy_eV_per_atom": 3.28, "band_gap_eV": 1.61, "gap_is_direct": false, "least_direct_gap_eV": 1.71, "density_g_per_cm3": 4.05, "volume_Å3_per_atom": 21.78, "magnetic_order": "none", "formation_energy_with_spin_orbit_eV_per_atom": -0.849, "band_gap_with_spin_orbit_eV": 1.34, "least_direct_gap_with_spin_orbit_eV": 1.47, "dimensions_of_bonding": 3, "is_polar": false, "nearest_neighbours_Å": {"S–S": 2.11, "Li–S": 2.41, "Bi–S": 2.56}, "neighbours": {"Li1": "4 S (1 at 2.46, 1 at 2.50 and 2 at 2.53 Å) [LiS₄, with angles of 85 to 138°]", "Li2": "4 S at 2.41 to 2.57 Å [LiS₄, with angles of 50 to 129°]", "Bi": "6 S (4 at 2.56 to 2.95 and 2 at 3.33 to 3.34 Å) [1 more S at 3.97 Å]", "S1": "3 Li (1 at 2.42, 1 at 2.46 and 1 at 2.53 Å) and 3 Bi (1 at 2.56, 1 at 3.33 and 1 at 3.34 Å)", "S2": "1 S at 2.11 Å, 3 Li (1 at 2.46, 1 at 2.50 and 1 at 2.57 Å) and 1 Bi at 2.95 Å", "S3": "2 Li at 2.41 and 2.53 Å and 2 Bi at 2.60 and 2.75 Å"}, "shortest_distances_of_other_pairs_Å": {"Li–Li": 3.08, "Li–Bi": 3.39, "Bi–Bi": 3.89}, "lowest_mixture_of_other_formulas": [{"formula": "LiBiS2", "space_group": "R-3m", "share_of_atoms": 0.667, "formation_energy_eV_per_atom": -0.849, "structure_is_from": "the Materials Project"}, {"formula": "Li2S", "space_group": "Fm-3m", "share_of_atoms": 0.25, "formation_energy_eV_per_atom": -1.511, "structure_is_from": "the Materials Project"}, {"formula": "S", "share_of_atoms": 0.083}], "energy_above_that_mixture_meV_per_atom": 46}, "notes_on_the_results": {"notes": ["Through its 4 S, Li1 shares edges with 1 Li and 2 Bi, and corners with 5 Li (Li–S–Li 87 to 163°) and 5 Bi. Through its 4 S, Li2 shares edges with 1 Li and 1 Bi, and corners with 5 Li (Li–S–Li 87 to 163°) and 5 Bi. Through its 6 S, Bi shares edges with 3 Li and 3 Bi, and corners with 10 Li and 2 Bi (Bi–S–Bi 171°).", "Learned potentials relaxed some other structures of this formula and put them higher, and DFT didn't calculate them, so one may still be lower.", "No moments survive from a start with parallel spins.", "The band gap is indirect, from a point near k = (0.31, 0.05, 0.28) to the zone-boundary point k = (0.5, 0, 0). The least direct gap lies at a point near k = (0.44, 0.17, 0.32). Here k is in the reciprocal axes of the conventional cell."]}, "run_times": {"relaxation_and_ground_state": ["The learned potential PET-MAD, first guess at the structure, which DFT may not use (12 atoms): 13 s on 4 vCPUs (Intel Xeon).", "r²SCAN single point, 3 runs (12 atoms): from 7 s (36 k-points, spin-polarised) to 20 s (168 k-points) on 4 vCPUs, summing to 34 s.", "r²SCAN relaxation (12 atoms, 36 k-points, 10 steps): 15 s on 4 vCPUs (AMD EPYC).", "r²SCAN single point with band energies, 2 runs (12 atoms, 36 k-points): 13 s (bands at 156 k-points) and 15 s (bands at 38 k-points) on 4 vCPUs.", "r²SCAN+SOC single point with band energies (12 atoms, 36 k-points, bands at 15 k-points): 12 s on 16 vCPUs (Intel Xeon Platinum 8259CL).", "r²SCAN+SOC single point with band energies (12 atoms, 36 k-points, with a search for the band edges over many further k-points): 28 s on 4 vCPUs (Intel Xeon 6975P-C).", "Together these used 11 vCPU-minutes."]}}